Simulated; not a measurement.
{"material": "amorphous Zr₅₀N₄₀W₁₀", "nominal_atomic_percent": {"N": 40.0, "W": 10.0, "Zr": 50.0}, "how_its_cells_were_made": "The learned potential PET-MAD-S 1.6 cooled 6 melts of about 100 atoms (starting temperature 3900 to 4400 K) at 91 to 290 K/ps, with its pressure corrected to DFT's, to 45% of their starting temperature, and then to 300 K in a few ps. VASP, in r²SCAN at one k-point, without spin, then relaxed each glass's atoms and volume at 0 K. Springs keep nitrogen atoms from pairing while a cell is hot, so a real melt might lose that nitrogen as gas. So fast a quench leaves more disorder than a real glass has, and the composition may really crystallise or unmix.", "cell": "Number 3 of 6. One cell's values scatter about the glass's.", "atoms_in_the_cell": {"N": 40, "W": 10, "Zr": 50}, "structure": {"method": "A learned potential's quench, relaxed in r²SCAN by VASP.", "cubic_cell_side_angstrom": 11.475, "positions_angstrom": {"N": [[7.13, 5.91, 3.27], [3.2, 0.62, 9.63], [4.82, 4.01, 7.97], [3.89, 3.71, 1.78], [7.06, 8.49, 2.77], [10.8, 8.64, 7.97], [3.7, 7.42, 3.59], [4.52, 5.07, 10.34], [5.56, 9.55, 5.33], [1.54, 6.94, 1.74], [10.31, 10.23, 1.17], [5.35, 0.44, 1.94], [2.95, 9.94, 6.47], [9.62, 1.72, 6.85], [0.13, 0.42, 3.67], [8.43, 6.7, 9.18], [2.25, 1.23, 5.83], [7.76, 11.27, 4.48], [9.19, 2.57, 1.14], [1.29, 9.13, 0.29], [7.66, 11.23, 11.41], [0.45, 1.61, 8.25], [10.05, 10.24, 5.66], [6.57, 3.11, 2.59], [1.84, 3.05, 10.62], [2.9, 7.8, 9.35], [5.77, 6.95, 8.51], [5.05, 9.53, 9.49], [8.71, 3.66, 4.55], [7.91, 3.03, 8.83], [1.14, 6.08, 8.24], [10.7, 7.04, 3.63], [1.01, 10.42, 9.03], [11.24, 5.5, 10.6], [5.35, 2.29, 5.28], [8.24, 10.41, 8.3], [0.26, 1.55, 0.83], [6.53, 8.46, 11.43], [9.79, 6.02, 6.61], [7.41, 5.11, 0.16]], "W": [[5.44, 5.63, 6.76], [3.56, 11.15, 2.75], [1.12, 5.29, 6.32], [1.98, 1.36, 3.89], [8.32, 3.31, 10.83], [3.59, 9.14, 4.65], [8.79, 7.27, 3.04], [1.58, 4.1, 4.06], [3.43, 6.12, 5.35], [10.05, 2.22, 8.93]], "Zr": [[2.76, 9.88, 10.29], [2.17, 0.24, 7.67], [7.36, 8.74, 9.39], [3.34, 5.71, 2.26], [10.94, 3.52, 11.45], [2.06, 2.78, 1.33], [10.5, 10.84, 7.66], [6.65, 5.11, 9.38], [4.47, 0.2, 5.67], [3.31, 5.77, 8.48], [9.71, 10.75, 3.61], [1.32, 6.98, 10.9], [4.85, 8.57, 7.3], [5.01, 11.47, 8.75], [4.72, 2.28, 3.16], [4.72, 7.49, 10.49], [2.96, 8.65, 1.73], [1.54, 8.43, 7.67], [5.96, 7.42, 4.36], [1.09, 10.44, 5.04], [7.77, 6.92, 7.05], [6.21, 2.59, 7.32], [8.38, 1.65, 5.22], [6.57, 6.81, 1.34], [9.78, 0.6, 0.2], [11.1, 9.43, 10.38], [1.32, 7.27, 4.1], [10.31, 8.15, 5.73], [6.63, 4.25, 4.62], [7.27, 1.43, 1.45], [6.28, 10.36, 3.36], [5.61, 10.52, 0.13], [3.43, 3.24, 6.2], [10.72, 2.26, 2.78], [0.88, 11.11, 1.6], [10.22, 5.19, 4.66], [0.85, 3.94, 8.91], [8.31, 4.35, 2.14], [8.97, 3.96, 7.11], [7.73, 0.69, 9.42], [0.22, 2.23, 6.2], [8.3, 9.39, 1.03], [3.73, 2.9, 9.59], [1.02, 1.05, 10.25], [5.42, 4.08, 0.48], [7.59, 10.03, 6.3], [0.05, 5.43, 2.07], [11.17, 8.37, 1.84], [9.32, 6.34, 11.26], [10.53, 6.67, 8.53]]}}, "density": {"method": "The volume that VASP's r²SCAN gave after the learned potential's quench.", "known_error": "Against 31 measured amorphous metals it was 3% high on average, and its root-mean-square error in a change was 9%.", "g_per_cm3": 7.65}, "resistivity": {"method": "Calculated by the Kubo–Greenwood formula, in r²SCAN without spin, by our plane-wave PAW DFT code, at 500 eV on a shifted 3×3×3 mesh. The formula's delta function is broadened to a half-width of 0.1 eV at 1/e of its height. The conductivity is averaged over the axes. The structure is VASP's relaxed one, with no thermal motion, so the temperature enters only by the Fermi function. Spin–orbit coupling, localisation beyond the cell, and a real sample's impurities, voids and surfaces are left out.", "known_error": "It narrowly missed our bar on 93 measured amorphous metals with under 40% of Mn, Fe and Co. It was about 10% low on average, and the root-mean-square error of the logarithm was 26% (32% among films), against 53% for one constant. By a split made afterwards, the 71 that are based on transition metals give 21% against 28%, with 83% of clearly different pairs in the right order, where our bar is 85%. All ten that measure over 300 µΩ cm came out at 0.4 to 0.7 of that. Only one of the 93 held nitrogen, and none was a boride or phosphide of an early transition metal.", "cautions": ["Some of these results are doubtful; see the notes after them."], "at_300_k_microohm_cm": 296.0, "at_other_broadenings_microohm_cm": {"0.05 eV": 330.0, "0.2 eV": 285.0, "0.4 eV": 265.0}, "notes_on_the_results": {"cautions": ["In this cell, the program found no broadening at which the conductivity is level at 300 K.", "The ten checked alloys that were calculated at over 200 µΩ cm came out at 0.5 to 1.4 of their measured values, and mostly too low."]}}, "density_of_states": {"method": "Our sums over the same levels, in r²SCAN without spin, by our plane-wave PAW DFT code, each broadened by exp(−x²/s²) with s = 0.15 eV, and counting both spins.", "known_error": "It wasn't checked against measurements. A measured Sommerfeld coefficient is larger than the bare one, by the electrons' coupling to vibrations and spins.", "at_the_fermi_level_per_ev_and_atom": 0.42}, "run_times": ["r²SCAN ground state and Kubo–Greenwood sums in our DFT code (100 atoms): 154 s on 16 vCPUs (AMD EPYC)."]}